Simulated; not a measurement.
{"formula": "LaNb7O19", "space_group": "P321", "property": "phonon spectrum", "method": {"name": "harmonic phonons by finite displacements in r²SCAN", "program": "Our DFT code for the forces and phonopy 4.13 for the interpolation, with our own scripts for the force constants and sums", "known_error": "In our tests of r²SCAN, 11 of 136 crystals with a measured structure had an imaginary mode, and in 7 crystals whose lowest mode was at 20i to 73i cm⁻¹, VASP's lay within 9 cm⁻¹ of it."}, "notes": ["The force constants are from frozen waves at 4 distinct wavevectors, on a superlattice that is at least 12 Å across.", "The LO–TO splitting is from Born charges and ε∞ found by perturbation theory in our DFT code with r²SCAN.", "The zone's boundary is listed only where a wave doubles the cell.", "A negative frequency is an imaginary one.", "The remaining notes are on the crystal's structure and ground state.", "The gap in r²SCAN is typically 20 to 30% too narrow, by our tests."], "caution": "Some of these results are doubtful; see the notes after them.", "values": {"has_imaginary_modes": true, "most_imaginary_frequency_cm-1": -48, "most_imaginary_at": "M", "highest_frequency_cm-1": 978, "optical_frequencies_at_gamma_cm-1": [46, 46, 51, 51, 68, 68, 78, 78, 92, 101, 101, 108, 110, 110, 126, 134, 143, 143, 145, 145, 151, 154, 154, 163, 165, 165, 168, 168, 170, 178, 178, 183, 183, 188, 188, 197, 199, 203, 203, 204, 208, 214, 216, 224, 224, 227, 230, 232, 232, 233, 233, 234, 247, 247, 255, 255, 255, 264, 272, 272, 276, 283, 283, 283, 290, 300, 302, 307, 307, 309, 309, 311, 314, 317, 317, 323, 323, 324, 331, 337, 337, 340, 340, 347, 351, 351, 352, 354, 354, 358, 358, 358, 361, 361, 373, 374, 374, 386, 386, 396, 398, 398, 402, 402, 404, 425, 425, 432, 438, 438, 442, 459, 460, 469, 470, 470, 475, 482, 487, 504, 519, 519, 525, 525, 540, 547, 553, 561, 561, 568, 570, 594, 599, 599, 605, 605, 608, 608, 629, 629, 636, 636, 645, 645, 658, 658, 770, 836, 836, 840, 841, 849, 849, 857, 857, 904, 904, 921, 978], "frequencies_at_zone_boundary_cm-1": {"M": [-48, -37, 17, 63, 66, 72, 81, 84, 85, 92, 96, 99, 104, 105, 107, 113, 122, 123, 130, 133, 138, 144, 146, 148, 156, 158, 159, 161, 167, 169, 173, 174, 176, 180, 182, 189, 189, 192, 192, 195, 197, 202, 206, 206, 217, 219, 221, 222, 224, 227, 230, 231, 234, 236, 241, 248, 249, 251, 253, 256, 257, 264, 265, 268, 273, 273, 277, 279, 287, 288, 290, 293, 294, 300, 302, 305, 306, 312, 318, 318, 323, 328, 331, 334, 340, 342, 348, 349, 353, 354, 358, 361, 364, 374, 374, 378, 380, 383, 385, 385, 400, 400, 404, 406, 414, 414, 424, 427, 435, 436, 440, 446, 451, 455, 455, 461, 468, 476, 497, 497, 508, 516, 519, 534, 536, 541, 549, 557, 566, 570, 575, 592, 595, 598, 604, 604, 612, 616, 620, 624, 632, 636, 647, 653, 667, 667, 672, 676, 736, 764, 799, 803, 814, 817, 841, 844, 860, 874, 880, 883, 905, 937], "L": [-47, -37, 19, 62, 65, 73, 81, 84, 88, 89, 96, 97, 104, 107, 108, 112, 120, 122, 134, 135, 139, 141, 146, 153, 153, 156, 159, 161, 165, 168, 173, 176, 178, 179, 184, 188, 190, 190, 194, 195, 198, 204, 205, 206, 216, 219, 222, 223, 224, 226, 228, 231, 235, 238, 242, 243, 250, 251, 252, 258, 259, 261, 264, 269, 270, 277, 280, 283, 287, 288, 289, 291, 296, 298, 305, 305, 308, 309, 313, 313, 323, 326, 333, 338, 342, 344, 345, 348, 354, 356, 358, 365, 367, 371, 371, 374, 378, 380, 386, 387, 393, 399, 407, 408, 416, 416, 422, 427, 434, 436, 443, 445, 450, 453, 458, 462, 467, 477, 492, 500, 513, 514, 514, 526, 540, 546, 548, 560, 566, 572, 573, 590, 595, 598, 602, 608, 611, 616, 619, 624, 632, 636, 648, 653, 667, 667, 672, 676, 737, 763, 800, 802, 811, 821, 837, 846, 862, 872, 880, 884, 905, 937], "A": [28, 28, 31, 31, 51, 51, 66, 66, 66, 67, 84, 84, 96, 96, 109, 109, 115, 117, 141, 142, 142, 146, 146, 160, 160, 162, 163, 163, 167, 167, 170, 170, 172, 185, 185, 194, 194, 195, 198, 200, 202, 202, 207, 209, 212, 222, 223, 223, 228, 231, 231, 233, 240, 240, 245, 245, 252, 252, 254, 266, 266, 266, 268, 274, 285, 291, 291, 295, 298, 298, 307, 309, 312, 314, 318, 318, 321, 321, 324, 324, 328, 328, 333, 340, 340, 345, 351, 352, 352, 354, 354, 354, 357, 357, 360, 360, 375, 375, 379, 384, 384, 384, 397, 397, 403, 403, 410, 413, 426, 426, 437, 437, 440, 448, 461, 462, 469, 469, 472, 475, 482, 489, 514, 514, 536, 536, 538, 546, 551, 555, 555, 563, 569, 581, 601, 601, 605, 605, 607, 607, 628, 628, 637, 637, 644, 644, 658, 658, 770, 776, 836, 836, 840, 848, 848, 852, 857, 857, 904, 904, 976, 978]}, "dispersion_cm-1": {"(ζ, 0, 0)": {"ζ = 0": [0, 0, 0, 46, 46, 51, 51, 68, 68, 78, 78, 92, 101, 104, 108, 110, 110, "…", 877, 904, 904, 921, 978], "ζ = 1/4*": [36, 46, 49, 52, 63, 67, 71, 75, 79, 81, 92, 101, 101, 106, 110, "…", 874, 893, 894, 906, 953], "ζ = 1/2": [-48, -37, 17, 63, 66, 72, 81, 85, 85, 92, 96, 99, 104, 105, 107, "…", 874, 880, 883, 905, 937]}, "(ζ, ζ, 0)": {"ζ = 0": [0, 0, 0, 46, 46, 51, 51, 68, 68, 78, 78, 92, 101, 104, 108, 110, 110, "…", 877, 904, 904, 921, 978], "ζ = 1/3*": [-63, -63, -45, -45, 35, 35, 63, 63, 78, 81, 81, 84, 88, 94, 102, 102, 127, 128, 128, 131, 131, 132, 132, "…", 830, 830, 857, 857, 864, 864, 877, 920, 920], "ζ = 1/2": [-48, -37, 17, 63, 66, 72, 81, 85, 85, 92, 96, 99, 104, 105, 107, "…", 874, 880, 883, 905, 937]}, "(0, 0, ζ)": {"ζ = 0": [0, 0, 0, 46, 46, 51, 51, 68, 68, 78, 78, 101, 101, 106, 108, 110, 110, 126, 134, 143, 143, 145, 145, 154, 154, 163, "…", 852, 857, 857, 904, 904, 976, 978], "ζ = 1/4*": [15, 15, 34, 40, 41, 48, 55, 63, 70, 79, 82, 92, 98, 100, 104, "…", 852, 857, 857, 904, 904, 976, 978], "ζ = 1/2": [28, 28, 31, 31, 51, 51, 65, 66, 66, 67, 84, 84, 96, 96, 109, 109, 115, 117, 141, 142, 142, 146, 146, 160, 160, "…", 852, 857, 857, 904, 904, 976, 978]}}, "density_of_states": {"bin_width_cm-1": 50, "percent_of_modes": [1, 6, 6, 10, 11, 9, 9, 9, 6, 5, 4, 5, 6, 2, 1, 1, 3, 3, 1, 0], "percent_imaginary": 1.0}, "mean_frequency_cm-1": null, "zero_point_energy_meV_per_atom": null, "vibrational_entropy_J_per_K_mol_atoms": null, "isochoric_heat_capacity_J_per_K_mol_atoms": null}, "structure": {"cell": {"a": 6.255, "c": 20.11}, "sites": [["La", "2d", "1/3", "2/3", 0.1537], ["Nb", "2d", "1/3", "2/3", 0.8414], ["Nb", "3e", 0.6448, 0, 0], ["Nb", "3f", 0.359, 0, 0.5], ["Nb", "6g", 0.0004, 0.359, 0.3124], ["O", "2d", "1/3", "2/3", 0.0226], ["O", "2d", "1/3", "2/3", 0.2854], ["O", "2d", "1/3", "2/3", 0.511], ["O", "2d", "1/3", "2/3", 0.6821], ["O", "3e", 0.2429, 0, 0], ["O", "3f", 0.757, 0, 0.5], ["O", "6g", -0.0002, 0.7546, 0.6927], ["O", "6g", 0.0347, 0.4133, 0.4032], ["O", "6g", 0.0537, 0.4287, 0.7907], ["O", "6g", 0.0575, 0.6206, 0.9058]], "relaxed_in": "r²SCAN", "starting_structure": "a measured one from the Crystallography Open Database"}, "ground_state": {"method": "r²SCAN", "program": "our DFT code", "energy_above_hull_meV_per_atom": 0, "magnetic_order": "none"}, "notes_on_the_results": {"notes": ["There are imaginary modes at 2 of the 4 wavevectors that were calculated. The lowest calculated mode is 48i cm⁻¹ at M. It has 75% of its kinetic energy on Nb and 25% on O, and moves the atoms mostly perpendicular to c. O moves furthest. So the crystal would distort at 0 K, unless zero-point motion prevents it. Heat can make such a structure stable, which harmonic phonons can't show. The interpolation between the waves goes down to 64i cm⁻¹, which may be its own error.", "The optical frequencies at Γ are without the shift of the longitudinal modes, which takes none above the highest.", "The sums over the modes don't count as values, since they need every mode to be real. With every imaginary mode, which is 1.0% of all, taken as a real one of the same size, the sums over the zone give a mean frequency of 369 cm⁻¹, a zero-point energy of 68.7 meV per atom, and at 298 K an entropy of 19.5 and a heat capacity of 18.8 J/(K·mol of atoms). The lowest gap in the spectrum runs from 697 to 731 cm⁻¹.", "The dispersion's lines are in the reciprocal axes of the conventional cell, and run from Γ up to the wave that doubles the primitive cell. A point with * is interpolated, which is least sure for the lowest branches, and can make a real mode imaginary. At ζ = 0 the longitudinal modes have their shift for that direction. A mode with * that lies below the lowest calculated one may be the interpolation's own error. Here the interpolation may well make the lowest modes too soft. Only the lowest and the highest modes are listed, and … stands for the rest."]}, "run_times": {"this_property": ["Our DFT code, r²SCAN single point, 250 runs: from 36 s (54 atoms, 72 k-points) to 7.0 min (108 atoms, 36 k-points) on 16 vCPUs, summing to 11 h.", "Our DFT code, r²SCAN DFPT permittivity and Born charges with their ground state (54 atoms, 36 k-points, further k-points of its own for the field's response): 42 s on 16 vCPUs (AMD EPYC).", "phonopy, phonon spectrum and thermal properties from given force constants (54 atoms): 54 s on 4 vCPUs (Intel Xeon).", "phonopy, phonon density of states from given force constants (54 atoms): 15 s on 4 vCPUs (Intel Xeon).", "phonopy, phonon dispersion from given force constants (54 atoms): 4 s on 4 vCPUs (Intel Xeon).", "Together these used 180 vCPU-hours."]}}